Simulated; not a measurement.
{"material": "amorphous Si₅₂La₄₈ oxide", "family": "silicate, aluminate and oxynitride glasses", "design": {"Al": 0, "Mg": 0, "Sr": 0, "La": 48, "Y": 0, "Sc": 0, "Ta": 0, "Ti": 0, "nitrogen": 0}, "nominal_atomic_percent": {"Si": 18.84, "La": 17.39, "O": 63.77}, "method": "A learned potential (a NEP fitted to r²SCAN) cooled 16 melts of about 402 atoms from 3720 K at 7 K/ps in LAMMPS. Anions were kept from pairing in the melts, and any percentage of N in the name is of the anions. The densities and neighbours are the potential's, at 300 K, over the 16 that stayed amorphous. The mean coordination counts the anions around a cation, which lie within 3.2 Å of La and 2.1 Å of Si. The neighbours are counted in the same way. The rest are means over small cells, which the potential quenched faster. r²SCAN in the DFT code relaxed the atoms without spin, in a cell whose volume the potential had set, and HSE06 was run on the result. A gap lies between a cell's highest filled and lowest empty levels at Γ, so tail and defect states count. The formation energy is from the elements' crystals and O₂ and N₂ molecules, with no correction. The quench is many orders of magnitude faster than any real melt's, and the glass has no hydrogen or pores, so a deposited film may be denser or lighter. This composition may crystallise or unmix when it is really melted.", "check_against_measurements": {"summary": "This method's density was compared with 56 measurements on bulk silicate, aluminate and oxynitride glasses, of which 23 were new after the potential's last refit. It was 4% low on average and 11% low at worst, in the only glass with Ta, and a change between two glasses was off by 3.7% (root mean square). Only one glass had Ti, and every one with nitrogen also had Mg, Sr, Sc, Y or La. The number density is the same quantity over the known mean mass, so it has the same errors. No deposited film was compared, and nor was any gap, formation energy or coordination number.", "properties": {"density": {"bar": "met", "least_change_taken_as_resolved": "8%"}, "number density": {"bar": "met", "least_change_taken_as_resolved": "8%"}}}, "density_g_per_cm3": {"mean": 4.467, "standard_error": 0.012}, "atoms_per_nm3": {"mean": 67.837, "standard_error": 0.173}, "mean_coordination": {"mean": 5.615, "standard_error": 0.015}, "formation_energy_ev_per_atom": {"mean": -3.348, "standard_error": 0.005}, "r2scan_gap_ev": {"mean": 4.412, "standard_error": 0.075}, "hse06_gap_ev": {"mean": 5.66, "standard_error": 0.097}, "each_glass_density_g_per_cm3": [4.514, 4.502, 4.481, 4.402, 4.435, 4.456, 4.475, 4.46, 4.477, 4.482, 4.445, 4.345, 4.521, 4.445, 4.54, 4.491], "neighbours": {"La": {"O": {"number": 7.361, "distance_angstrom": 2.578}}, "Si": {"O": {"number": 4.002, "distance_angstrom": 1.636}}}, "small_cells": {"asked": 6, "relaxed": 6, "with_hse06": 6, "whose_relaxation_ended_early": 0, "with_crystalline_order": 0}, "run_times": ["a learned potential's quench at 7 K/ps in LAMMPS, 4 melts to a run, 4 runs (400 to 403 atoms): 2,447 to 3,189 s each on 4 vCPUs (AMD EPYC).", "a learned potential's quench of 6 small cells in LAMMPS (80 atoms): 154 s on 4 vCPUs (AMD EPYC).", "r²SCAN relaxation, 6 runs (80 atoms): 34 to 130 s each on 16 vCPUs (Intel Xeon).", "r²SCAN single point, 6 runs (80 atoms): 6 to 15 s each on 16 vCPUs (AMD EPYC, Intel Xeon).", "HSE06 single point, 6 runs (80 atoms): 22 to 50 s each on 16 vCPUs (Intel Xeon)."]}